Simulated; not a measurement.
{"formula": "LiSrUBr6", "space_group": "P-31c", "property": "magnetic ground state among collinear orders", "method": {"name": "r²SCAN+U (U = 1 eV on uranium)", "program": "dft", "known_error": "On oxides and halides of Ce and uranium we have tested it on only two measured magnets, which are too few to give its error."}, "notes": ["The moments are spins alone, and a site's is that within a sphere whose radius is about 0.4 of its atom's shortest bond.", "The values with spin–orbit coupling rest on a further run, with no atom moved and the spins started along c. All the others leave it out. A small change in an actinide's spin doesn't show that the coupling matters little.", "The moments on uranium are the spins alone, without the orbital moment, which opposes the spin and is usually as large or larger. The real moments on uranium, and their order, may be quite different, or they may vanish.", "In our tests on UO₂, CeO₂ and CeF₃, the gap in r²SCAN+U was about 1 to 3 eV too narrow (against the measured gaps in Chen and Kaltsoyannis, J. Phys. Chem. C 126, 11426, 2022; Lukens et al., Chemical Science, 2023; and Itoh et al., Journal of Luminescence, 2009).", "With spin–orbit coupling a gap in r²SCAN+U is usually too narrow, so it needn't be nearer the real one than the gap without."], "caution": "Some of these results are doubtful; see the notes after them.", "structure": {"cell": {"a": 7.22, "c": 13.425}, "sites": [["Li", "2c", "1/3", "2/3", 0.25], ["Sr", "2b", 0, 0, 0], ["U", "2d", "2/3", "1/3", 0.25], ["Br", "12i", 0.0159, 0.3582, 0.1294]], "relaxed_in": "r²SCAN+U (U = 1 eV on uranium)", "starting_structure": "a calculated one from the Alexandria database"}, "values": {"magnetic_order": "ferromagnetic", "kind_of_order_is_decided_in_this_method": false, "net_moment_μB_per_formula_unit": 3.0, "magnetisation_T": 0.12, "site_moments_μB": {"U": 2.79}, "with_spin_orbit": {"sizes_of_spin_moments_μB": {"U": 2.68}, "net_spin_moment_μB_per_formula_unit": 2.9}, "without_it_on_the_same_k_points": {"sizes_of_spin_moments_μB": {"U": 2.79}, "net_spin_moment_μB_per_formula_unit": 3.0}, "list_of_orders": [{"order": "parallel spins", "energy_meV_per_magnetic_atom": 0}, {"order": "spins opposed in none of the U–U pairs at 7.22 Å and half at 7.90 Å", "energy_meV_per_magnetic_atom": 0.0}, {"order": "spins opposed in none of the U–U pairs at 7.22 Å and all at 7.90 Å", "energy_meV_per_magnetic_atom": 0.0}, {"order": "spins opposed in 2/3 of the U–U pairs at 7.22 Å and half at 7.90 Å", "energy_meV_per_magnetic_atom": 0.1}]}, "ground_state": {"method": "r²SCAN+U", "program": "dft", "energy_above_hull_meV_per_atom": 35}, "notes_on_the_results": {"notes": ["By their coarse meshes of k-points, the list's energies can be several meV off.", "The magnetic order is undecided, since the lowest states are too close to rank with confidence. One of them has opposed spins and no net moment, and the values are for another. The spins lie 7.2 Å or more apart and hardly couple, so they would be paramagnetic at all but the lowest temperatures.", "This is the lowest state found from seven collinear starts. The list's distances and energies, per U, are from rougher runs with fewer k-points, on the structure relaxed from parallel spins. The gap depends on the order: in r²SCAN+U and on the same k-points, another state, with opposed spins and no net moment, has a gap that is 0.07 eV wider. The list leaves out further states, from +0.1 up.", "The electrons with a U may settle in several states, and this is the lowest that a search found in this cell."]}}